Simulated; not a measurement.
{"formula": "C20H10CoN12", "space_group": "P-1", "property": "effective masses", "method": {"name": "r²SCAN+rVV10 without spin–orbit coupling or phonons, as the bare bands' conductivity masses, averaged over each edge's carriers at 300 K", "program": "The DFT code and BoltzTraP2 26.3.1", "known_error": "We have no test on magnets or on bands as narrow as its electrons' and holes', whose masses depend strongly on the functional, and whose real carriers often hop as small polarons."}, "notes": ["A carrier's mass is the harmonic mean over directions.", "The distance to the next band is the least at one k-point, among the states within 0.1 eV of the edge.", "The moments are held in their order, which a real crystal may have lost at 300 K. Another order, even of nearly the same energy, can halve or double a heavy mass.", "Values are capped at 50 mₑ. A heavier mass is only rough, and the interpolation's noise can make it far too light.", "The remaining notes are on the crystal's structure and ground state.", "Without a U, the gap in r²SCAN+rVV10 of a compound with moments on an open d shell can be several times too narrow.", "r²SCAN+rVV10 can choose the wrong magnetic order, or give one to a crystal that really has none."], "caution": "Some of these results are doubtful; see the notes after them.", "values": {"electron_mass_mₑ": "over 50", "electron_masses_by_direction_mₑ": {"at 17° from [110]": "over 50", "at 12° from [1−10]": "over 50", "at 2° from the normal to the ab plane": "over 50"}, "electron_density_of_states_mass_mₑ": 15, "effective_density_of_conduction_states_at_300_K_per_cm3": 1.4e+21, "distance_to_the_next_conduction_band_of_its_spin_eV": 1.4, "hole_mass_mₑ": 9.7, "hole_masses_by_direction_mₑ": {"at 10° from a": 5.3, "at 11° from b": 8.9, "at 3° from the normal to the ab plane": "over 50"}, "hole_density_of_states_mass_mₑ": 6.1, "effective_density_of_valence_states_at_300_K_per_cm3": 3.8e+20, "distance_to_the_next_valence_band_of_its_spin_eV": 0.25}, "structure": {"cell": {"a": 7.148, "b": 7.852, "c": 9.207, "alpha": 75.11, "beta": 79.86, "gamma": 89.29}, "sites": [["Co", "1a", 0, 0, 0], ["C", "2i", 0.0591, 0.663, 0.7705], ["C", "2i", 0.1051, 0.5525, 0.6755], ["C", "2i", 0.1159, 0.8408, 0.7098], ["C", "2i", 0.2047, 0.6143, 0.5243], ["C", "2i", 0.2139, 0.9002, 0.5588], ["C", "2i", 0.261, 0.7892, 0.4623], ["C", "2i", 0.3136, 0.7219, 0.0957], ["C", "2i", 0.3507, 0.2741, 0.9229], ["C", "2i", 0.4601, 0.4523, 0.2061], ["C", "2i", 0.4762, 0.6312, 0.1289], ["N", "2i", 0.0987, 0.9841, 0.7705], ["N", "2i", 0.1784, 0.1227, 0.6673], ["N", "2i", 0.182, 0.8037, 0.0681], ["N", "2i", 0.2128, 0.1867, 0.9704], ["N", "2i", 0.2474, 0.0749, 0.5407], ["N", "2i", 0.4371, 0.3037, 0.2691], ["H", "2i", -0.0169, 0.6153, 0.8863], ["H", "2i", 0.0664, 0.4134, 0.717], ["H", "2i", 0.2372, 0.5204, 0.4561], ["H", "2i", 0.3185, 0.1657, 0.4453], ["H", "2i", 0.3375, 0.8383, 0.3467]], "relaxed_in": "r²SCAN+rVV10", "starting_structure": "a measured one from the Crystallography Open Database"}, "ground_state": {"method": "r²SCAN+rVV10", "program": "dft", "energy_above_hull_meV_per_atom": 325, "magnetic_order": "antiferromagnetic"}, "notes_on_the_results": {"notes": ["Electrons: 96 mₑ at 17° from [110], 530 at 12° from [1−10] and 5800 at 2° from the normal to the ab plane, with a harmonic mean of 240. Their density-of-states mass, with all bands and valleys, is 14.7 mₑ. At the edge's own wavevector, the next band of its spin lies 1.47 eV higher. Among the states within 0.1 eV of the edge, that vertical distance falls to about 1.40 eV.", "Holes: 5.31 mₑ at 10° from a, 8.94 at 11° from b and 120 at 3° from the normal to the ab plane, with a harmonic mean of 9.72. Their density-of-states mass, with all bands and valleys, is 6.14 mₑ. At the edge's own wavevector, the next band of its spin lies 0.33 eV lower. Among the states within 0.1 eV of the edge, that vertical distance falls to about 0.25 eV.", "The gap of these bands, 1.36 eV, is well under HSE06's, 3.54, but HSE06 can overstate the gaps of such compounds, so either may be the nearer.", "The magnetic cell is twice as large as the crystal's primitive cell. That folds the bands, so the next band can be the same one, brought from another wavevector.", "The remaining notes are on the crystal's structure and ground state.", "Its volume ends 6% smaller than in the measured structure from which it began. The calculation leaves out thermal and zero-point expansion."]}, "run_times": {"this_property": ["r²SCAN+rVV10 single point with band energies, 4 runs (86 atoms, 48 k-points, spin-polarised): from 1.9 min (bands at 36 k-points) to 6.4 min (bands at 320 k-points) on 16 vCPUs (AMD EPYC), summing to 19 min.", "BoltzTraP2, band interpolation and Boltzmann transport (86 atoms, 6 bands, 149 irreducible k-points): 3 s on 4 vCPUs (AMD EPYC).", "Together these used 5.0 vCPU-hours."]}}